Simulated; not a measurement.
{"formula": "Ca4Al6WO16", "space_group": "I-43m", "property": "relaxed structure and ground state", "method": {"name": "optB86b-vdW", "program": "VASP 6.6.1", "in_general": "The crystal is relaxed with density functional theory in VASP, a plane-wave PAW code, using optB86b-vdW, a nonlocal van der Waals functional, with spin. DFT starts from a learned potential's guess (PET-MAD or PET-OMat) where that lies near the starting structure, and from the starting structure too where the guess goes far. A few collinear magnetic orders are tried wherever a moment survives, and the relaxation keeps the starting symmetry unless such an order lowers it. All this is at 0 K, for perfectly ordered crystals, without zero-point energy, spin–orbit coupling or a Hubbard U. VASP gives the energies, forces and stresses, and our own optimiser moves the atoms and the cell, with the stress corrected for the finite cutoff."}, "values": {"volume_Å3_per_atom": 15.31, "density_g_per_cm3": 3.06, "formation_energy_eV_per_atom": -3.082, "band_gap_eV": 4.0, "least_direct_gap_eV": 4.0, "magnetic_order": "none"}, "structure": {"cell": {"a": 9.386}, "sites": [["Ca", "8c", 0.2509, 0.2509, 0.2509], ["Al", "12d", 0.25, 0.5, 0], ["W", "2a", 0, 0, 0], ["O", "8c", 0.11, 0.11, 0.11], ["O", "24g", 0.153, 0.153, 0.5469]], "relaxed_in": "optB86b-vdW", "starting_structure": "a calculated one from the Materials Project", "before_relaxation": {"space_group": "I-43m", "cell": {"a": 9.46}, "sites": [["Ca", "8c", 0.249, 0.249, 0.249], ["Al", "12d", 0.25, 0.5, 0], ["W", "2a", 0, 0, 0], ["O", "8c", 0.1104, 0.1104, 0.1104], ["O", "24g", 0.1534, 0.1534, 0.5437]]}}, "notes_on_the_results": {"notes": ["Relaxed Ca₄Al₆WO₁₆: space group I-43m, 27 atoms in the primitive cell, 15.31 Å³ per atom, 3.06 g/cm³", "Neighbours: Ca has 7 O (1 at 2.29, 3 at 2.30 and 3 at 3.07 Å). Al has 4 O at 1.76 Å [AlO₄ tetrahedron, angles 106 to 118°]. W has 4 O at 1.79 Å [WO₄ tetrahedron]. O1 has 1 W at 1.79 Å and 1 Ca at 2.29 Å. O2 has 2 Al at 1.76 Å (142° apart) and 2 Ca at 2.30 and 3.07 Å. The shortest Al–Al distance is 3.32 Å and Ca–Al 3.32 Å.", "Formation energy: −3.082 eV per atom, from fcc Ca (space group Fm-3m), fcc Al (space group Fm-3m), bcc W (space group Im-3m) and O₂ molecules.", "Magnetism: no moments survive from a start with parallel spins.", "Band gap (optB86b-vdW): 4.00 eV, direct, at Γ."]}, "run_times": {"this_calculation": ["The learned potential PET-MAD, first guess at the structure, which DFT may not use (27 atoms): 17 s on 4 vCPUs (AMD EPYC).", "VASP, optB86b-vdW single point, 2 runs (27 atoms): 75 s (4×4×4 k-mesh) and 4.8 min (3×3×3 k-mesh, spin-polarised, light settings) on 32 vCPUs (AMD EPYC).", "The learned potential PET-OMat, finite-difference Hessian to precondition DFT's relaxation (27 atoms): 12 s on 4 vCPUs (AMD EPYC).", "VASP, optB86b-vdW relaxation (27 atoms, 3×3×3 k-mesh, 5 steps): 4.2 min on 32 vCPUs (AMD EPYC).", "VASP, optB86b-vdW single point with band energies (27 atoms, 3×3×3 k-mesh, bands at 24 k-points): 3.2 min on 32 vCPUs (AMD EPYC).", "Together these used 7.2 vCPU-hours."]}}